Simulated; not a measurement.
{"formula": "Cs3Rb2US6", "space_group": "C2/m", "property": "relaxed structure and formation energy", "method": {"name": "r²SCAN+rVV10", "program": "dft", "known_error": "On compounds of Pa to Cm in our tests, with or without rVV10, it missed over 50 measured formation enthalpies by 0.07 to 0.08 eV per atom and 147 volumes by 2.2% on average. Its competing phases and elements may have used any of our builds. Put on one zero, their energies agreed within 0.13 meV per atom in nine of ten, but about one magnetic run in fifty ended in another state."}, "notes": ["A learned potential took the relaxation's first steps, and DFT finished it. No distortion of lower symmetry was looked for, except any that an order of spins or orbitals brings, so the crystal may be unstable against one.", "The values with spin–orbit coupling rest on a further run, with no atom moved and the spins started along c. All the others leave it out. With Pa to Cm we haven't tested the coupling's effect on the formation energy against measurement, and it can differ much between functionals and between programs.", "The hull is built from a list of measured and predicted phases of these elements, in the same method. Most of those were relaxed by a learned potential and then loosely by DFT, which in a few left the potential's cell as it was.", "In our tests the cohesive energies of Th to Cm missed by up to 1 eV per atom.", "The states at the Fermi level are averaged over about 0.1 eV.", "A label such as Cs1 counts that element's sites, in the structure's order.", "The formation energy is relative to bcc Cs, bcc Rb, α-U and orthorhombic S₈.", "Our list of phases has no other structure of this formula, so none was compared.", "Uranium has no stable isotope, so this crystal is radioactive.", "r²SCAN+rVV10 can give a metal moments that are too large, or that the real one lacks, and can choose the wrong order."], "structure": {"cell": {"a": 8.011, "b": 13.611, "c": 7.996, "beta": 108.73}, "sites": [["Cs", "2a", 0, 0, 0], ["Cs", "4g", 0, 0.3146, 0], ["Rb", "4h", 0, 0.1631, 0.5], ["U", "2d", 0, 0.5, 0.5], ["S", "4i", 0.3098, 0, 0.7041], ["S", "8j", 0.1964, 0.3665, 0.6918]], "relaxed_in": "r²SCAN+rVV10", "before_relaxation": {"source": "a calculated one from the Alexandria database", "space_group": "C2/m", "cell": {"a": 8.145, "b": 13.96, "c": 8.191, "beta": 109.42}, "sites": [["Cs", "2a", 0, 0, 0], ["Cs", "4g", 0, 0.3252, 0], ["Rb", "4h", 0, 0.1655, 0.5], ["U", "2d", 0, 0.5, 0.5], ["S", "4i", 0.3086, 0, 0.6945], ["S", "8j", 0.1945, 0.3692, 0.6928]]}}, "values": {"formation_energy_eV_per_atom": -1.388, "energy_above_hull_meV_per_atom": 68, "cohesive_energy_eV_per_atom": 3.76, "band_gap_eV": 0.0, "states_at_fermi_level_per_eV_per_atom": 0.81, "unenhanced_sommerfeld_coefficient_mJ_per_K2_per_mol_of_atoms": 1.91, "density_g_per_cm3": 4.02, "volume_Å3_per_atom": 34.41, "magnetic_order": "ferromagnetic", "kind_of_order_is_decided_in_this_method": true, "net_moment_μB_per_formula_unit": 1.0, "formation_energy_with_spin_orbit_eV_per_atom": -1.403, "band_gap_with_spin_orbit_eV": 0.0, "states_at_fermi_level_with_spin_orbit_per_eV_per_atom": 0.81, "dimensions_of_bonding": 3, "is_polar": false, "nearest_neighbours_Å": {"U–S": 2.56, "Rb–S": 3.29, "Cs–S": 3.38}, "neighbours": {"Cs1": "6 S (4 at 3.38 and 2 at 3.94 Å)", "Cs2": "6 S (2 at 3.40, 2 at 3.46 and 2 at 3.77 Å)", "Rb": "6 S (2 at 3.29, 2 at 3.31 and 2 at 3.34 Å)", "U": "6 S (4 at 2.56 and 2 at 2.57 Å) [US₆ octahedron]", "S1": "1 U at 2.57 Å, 2 Rb at 3.34 Å and 3 Cs (2 at 3.46 and 1 at 3.94 Å)", "S2": "1 U at 2.56 Å, 2 Rb at 3.29 and 3.31 Å and 3 Cs (1 at 3.38, 1 at 3.40 and 1 at 3.77 Å)"}, "lowest_mixture_of_other_formulas": [{"formula": "Rb3US4", "space_group": "P2/c", "share_of_atoms": 0.444, "formation_energy_eV_per_atom": -1.603, "structure_is_from": "Alexandria"}, {"formula": "Cs2S2", "space_group": "Pbam", "share_of_atoms": 0.278, "formation_energy_eV_per_atom": -1.16, "structure_is_by_analogy": true}, {"formula": "Cs4US5", "space_group": "P-1", "share_of_atoms": 0.278, "formation_energy_eV_per_atom": -1.517, "structure_is_by_analogy": true}], "energy_above_that_mixture_meV_per_atom": 68}, "notes_on_the_results": {"notes": ["The Cs₂S₂ in the mixture lies 13 meV per atom below a measured form, which is in space group Immm (COD 1529661).", "Its Fermi level lies about 0.1 eV below a gap of about 1.2 eV, with 1 hole between them for every 12 atoms."]}, "run_times": {"relaxation_and_ground_state": ["The learned potential PET-OMat, first guess at the structure, which DFT may not use (12 atoms): 6 s on 4 vCPUs (Intel Xeon).", "r²SCAN+rVV10 single point (12 atoms, 3×3×3 k-mesh, spin-polarised): 23 s on 4 vCPUs (Intel Xeon).", "r²SCAN+rVV10 single point, 16 runs: from 9 s (12 atoms, 96 k-points, spin-polarised, light settings) to 78 s (48 atoms, 40 k-points, spin-polarised, light settings) on 16 vCPUs (Intel Xeon), summing to 6.5 min.", "r²SCAN+rVV10 relaxation (12 atoms, 96 k-points, spin-polarised, 7 steps): 2.4 min on 16 vCPUs (AMD EPYC).", "r²SCAN+rVV10 single point with band energies, 3 runs (12 atoms, 240 k-points, spin-polarised): from 34 s (bands at 36 k-points) to 42 s (bands at 193 k-points) on 16 vCPUs (Intel Xeon), summing to 1.9 min.", "r²SCAN+rVV10 single point with density of states (12 atoms, 60 k-points, 480-point k-mesh for the density of states, spin-polarised): 28 s on 16 vCPUs (Intel Xeon).", "r²SCAN+rVV10+SOC single point with density of states (12 atoms, 60 k-points, 480-point k-mesh for the density of states): 80 s on 16 vCPUs (Intel Xeon).", "Together these used 3.4 vCPU-hours."]}}